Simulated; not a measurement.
{"formula": "La3Zn2Al7", "space_group": "R-3m", "property": "Bader charges", "method": {"name": "r²SCAN, with Bader's analysis of the density", "program": "our DFT code", "known_error": "In our tests on over 100 crystals, our DFT code's and VASP's mean charges of an element differed by 0.01 e in the median, and by about 0.3 e at most, in perchlorates, where our DFT code's match a calculation with all the electrons."}, "notes": ["Sites are numbered by element in the order of the structure's list, and are given only where an element's atoms differ by 0.05 e or more.", "A Bader charge is not an oxidation state: in a salt it's usually smaller, and in an alloy it also counts how the atoms share the space.", "Our own script averages the atoms' charges, and gives any maximum of the density on a bond between two like atoms of a non-metal or metalloid to those atoms.", "Electrons between the atoms, as in an electride, count as an atom's unless the density has a maximum there."], "values": {"mean_charges_e": {"La": 1.16, "Zn": -1.08, "Al": -0.19}, "charges_of_unlike_sites_e": {"La1": 1.31, "La2": 1.08, "Al1": -0.39, "Al2": -0.15}, "mean_basin_volumes_Å3": {"La": 23.4, "Zn": 21.1, "Al": 19.3}}, "structure": {"cell": {"a": 5.69, "c": 26.498}, "sites": [["La", "3a", 0, 0, 0], ["La", "6c", 0, 0, 0.1413], ["Zn", "6c", 0, 0, 0.3352], ["Al", "3b", 0, 0, 0.5], ["Al", "18h", 0.1638, 0.8362, 0.2538]], "relaxed_in": "r²SCAN", "starting_structure": "a calculated one from the Alexandria database"}, "ground_state": {"method": "r²SCAN", "program": "our DFT code", "energy_above_hull_meV_per_atom": 29, "magnetic_order": "none"}, "run_times": {"this_property": ["Our DFT code, r²SCAN single point with Bader charges (12 atoms, 392 k-points): 35 s on 4 vCPUs (AMD EPYC)."]}}